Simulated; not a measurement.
{"formula": "YSc2Ru", "space_group": "P4/mmm", "property": "plasma frequency and Fermi velocity", "method": {"name": "r²SCAN", "program": "The DFT code and BoltzTraP2 26.3.1", "known_error": "In our tests on 28 metals, its plasma frequencies missed the measured ones by 13% in the median and were mostly too high, most of all in the magnets Fe and FeSn, at 1.7 and 2.6 times the measured."}, "notes": ["BoltzTraP2 interpolated the bands from 216 irreducible k-points. The sums over the Fermi surface are at 300 K, without spin–orbit coupling. The plasma frequency is Drude's, unscreened. All electrons are taken to have one mean free path λ, which isn't calculated. Correlations that make electrons heavier are left out."], "structure": {"cell": {"a": 3.257, "c": 8.563}, "sites": [["Y", "1a", 0, 0, 0], ["Sc", "2h", 0.5, 0.5, 0.3234], ["Ru", "1b", 0, 0, 0.5]], "relaxed_in": "r²SCAN", "starting_structure": "a calculated one from the Alexandria database"}, "values": {"plasma_frequency_eV": 3.27, "rms_fermi_velocity_1e5_m_per_s": 3.08, "resistivity_times_mean_free_path_1e-16_ohm_m2": 15.1, "lowest_plasma_frequency_eV": 2.96, "highest_plasma_frequency_eV": 3.82, "resistivity_times_mean_free_path_along_best_axis_1e-16_ohm_m2": 12.6, "resistivity_times_mean_free_path_along_worst_axis_1e-16_ohm_m2": 16.8}, "ground_state": {"method": "r²SCAN", "program": "dft", "energy_above_hull_meV_per_atom": 63, "magnetic_order": "none"}, "notes_on_the_results": {"notes": ["The plasma frequency is 2.96 eV in the ab plane and 3.82 along c, with a root mean square of 3.27. On their own k-mesh, these sums have 0.99 states per eV and atom at the Fermi level.", "The resistivity times λ is 16.8 × 10⁻¹⁶ Ω m² in the ab plane and 12.6 along c, with a harmonic mean of 15.1."]}, "run_times": {"this_property": ["r²SCAN single point with band energies, 3 runs (4 atoms, 486 k-points): from 12 s (bands at 92 k-points) to 20 s (bands at 320 k-points) on 4 vCPUs (Intel Xeon), summing to 46 s.", "BoltzTraP2, band interpolation and Boltzmann transport, 2 runs (4 atoms, 5 bands): 3 s (92 irreducible k-points) and 3 s (216 irreducible k-points) on 4 vCPUs (Intel Xeon).", "Together these used 3.5 vCPU-minutes."]}}